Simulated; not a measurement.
{"formula": "Fe4Pd4Pt", "space_group": "I4/mmm", "property": "relaxed structure and formation energy", "method": {"name": "r²SCAN", "program": "dft", "known_error": "On magnetic metals in our tests, it missed measured formation enthalpies by 0.08 eV per atom and volumes by 2% on average. Its competing phases and elements may have used any of our builds. Put on one zero, their energies agreed within 0.13 meV per atom in nine of ten, but about one magnetic run in fifty ended in another state."}, "notes": ["A learned potential took the relaxation's first steps, and DFT finished it. No distortion of lower symmetry was looked for, except any that an order of spins or orbitals brings, so the crystal may be unstable against one.", "The values with spin–orbit coupling rest on a further run, with no atom moved and the spins started along c. All the others leave it out.", "The hull is built from a list of measured and predicted phases of these elements, in the same method. Most of those were relaxed by a learned potential and then loosely by DFT, which in a few left the potential's cell as it was.", "In our tests the cohesive energies of 22 transition metals missed by 0.4 eV per atom on average, and a compound carries its elements' errors in proportion.", "The states at the Fermi level are averaged over about 0.1 eV.", "The formation energy is relative to ferromagnetic bcc Fe, fcc Pd (ferromagnetic in r²SCAN, unlike the real metal; the moments lower that metal by about 10 meV per Pd atom) and fcc Pt.", "Our list of phases has no other structure of this formula, so none was compared.", "r²SCAN puts the magnetic metals Cr, Fe and Co too low in energy beside many of their compounds, so one that has been made can seem unstable, most of all where that element is among its competing phases. In our tests, the formation energies of CoSb, Co₂P, Zr₂Co, HfCo₂, FeGe, FeSi and Cr₃Si lay about 0.1 to 0.2 eV per atom above measured ones, but those of Pt's alloys with Cr or Fe (CrPt₃, FePt, FePt₃ and Fe₃Pt) lay about as far below.", "r²SCAN can give a metal moments that are too large, or that the real one lacks, and can choose the wrong order."], "structure": {"cell": {"a": 7.912, "c": 4.01}, "sites": [["Fe", "8i", 0.3375, 0, 0], ["Pd", "8h", 0.3291, 0.3291, 0], ["Pt", "2a", 0, 0, 0]], "relaxed_in": "r²SCAN", "before_relaxation": {"source": "a calculated one from the Alexandria database", "space_group": "I4/mmm", "cell": {"a": 8.088, "c": 3.879}, "sites": [["Fe", "8i", 0.3407, 0, 0], ["Pd", "8h", 0.3303, 0.3303, 0], ["Pt", "2a", 0, 0, 0]]}}, "values": {"formation_energy_eV_per_atom": -0.127, "energy_above_hull_meV_per_atom": 65, "cohesive_energy_eV_per_atom": 4.65, "band_gap_eV": 0.0, "states_at_fermi_level_per_eV_per_atom": 0.77, "unenhanced_sommerfeld_coefficient_mJ_per_K2_per_mol_of_atoms": 1.82, "density_g_per_cm3": 11.17, "volume_Å3_per_atom": 13.95, "magnetic_order": "ferromagnetic", "kind_of_order_is_decided_in_this_method": true, "net_moment_μB_per_formula_unit": 14.58, "formation_energy_with_spin_orbit_eV_per_atom": -0.122, "band_gap_with_spin_orbit_eV": 0.0, "states_at_fermi_level_with_spin_orbit_per_eV_per_atom": 0.74, "dimensions_of_bonding": 3, "is_polar": false, "nearest_neighbours_Å": {"Fe–Fe": 2.57, "Fe–Pd": 2.6, "Fe–Pt": 2.67}, "neighbours": {"Fe": "5 Fe (1 at 2.57 and 4 at 2.71 Å), 6 Pd (2 at 2.60 and 4 at 2.75 Å) and 1 Pt at 2.67 Å [cuboctahedron]", "Pd": "6 Fe (2 at 2.60 and 4 at 2.75 Å), 4 Pd (2 at 2.67 and 2 at 2.70 Å) and 2 Pt at 2.77 Å [cuboctahedron]", "Pt": "4 Fe at 2.67 Å and 8 Pd at 2.77 Å [cuboctahedron]"}, "lowest_mixture_of_other_formulas": [{"formula": "FePd2", "space_group": "I4/mmm", "share_of_atoms": 0.556, "formation_energy_eV_per_atom": -0.161, "structure_is_from": "Alexandria"}, {"formula": "Fe2PdPt", "space_group": "Cmmm", "share_of_atoms": 0.296, "formation_energy_eV_per_atom": -0.242, "structure_is_from": "Alexandria"}, {"formula": "Fe3Pt", "space_group": "Pm-3n", "share_of_atoms": 0.148, "formation_energy_eV_per_atom": -0.207, "structure_is_from": "Alexandria"}], "energy_above_that_mixture_meV_per_atom": 65}, "notes_on_the_results": {"notes": ["The Fe₃Pt in the mixture lies 52 meV per atom below a measured form, which is in space group Pm-3m (COD 1523353)."]}, "run_times": {"relaxation_and_ground_state": ["The learned potential PET-OMat, first guess at the structure, which DFT may not use (9 atoms): 9 s on 4 vCPUs (AMD EPYC).", "r²SCAN single point, 8 runs (9 atoms): from 8 s (81 k-points, spin-polarised) to 35 s (768 k-points, spin-polarised) on 4 vCPUs (AMD EPYC), summing to 2.5 min.", "r²SCAN single point, 10 runs (spin-polarised): from 12 s (18 atoms, 180 k-points, light settings) to 30 s (18 atoms, 384 k-points) on 16 vCPUs, summing to 3.1 min.", "r²SCAN relaxation, 5 runs (spin-polarised): from 17 s (9 atoms, 320 k-points, 6 steps) to 59 s (18 atoms, 180 k-points, 11 steps) on 16 vCPUs (AMD EPYC), summing to 3.2 min.", "r²SCAN single point with band energies (9 atoms, 768 k-points, bands at 195 k-points, spin-polarised): 19 s on 16 vCPUs (AMD EPYC).", "r²SCAN single point with density of states (9 atoms, 192 k-points, 1,536-point k-mesh for the density of states, spin-polarised): 13 s on 16 vCPUs (AMD EPYC).", "r²SCAN+SOC single point with density of states (9 atoms, 192 k-points, 1,536-point k-mesh for the density of states): 33 s on 16 vCPUs (AMD EPYC).", "Together these used 2.1 vCPU-hours."]}}